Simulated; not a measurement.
{"formula": "MnCO3", "space_group": "P2/c", "property": "dielectric response", "method": {"name": "r²SCAN+U (U = 1.7 eV on Mn) finite displacements for the vibrations and the Born charges, by forces and Berry phases, and HSE06 perturbation theory for the electronic permittivity, at 0 K, in its magnetic order and averaged over that order's domains", "program": "dft", "known_error": "In our tests of this method on magnetic insulators in which HSE06 gave a value, most of them with a U, the electronic permittivity was typically 5% from the measured one (12 crystals, whose mean errors reached 10%), and the static one typically 7% (15, many measured at room temperature, whose mean errors reached 21%)."}, "notes": ["Perturbation theory here doesn't take r²SCAN with spin, so the electronic permittivity is HSE06's, on the same structure.", "The indices and the reflectance, at normal incidence, hold well below the gap and above the vibrations, and the polarisability is by Clausius and Mossotti's relation. A single permittivity is a mean over directions, and the single index and the reflectance follow from the mean electronic permittivity. The principal indices are listed lowest first, and the birefringence is their spread.", "Tensors have x along a and y in the plane of a and b, and a Born tensor is that of the atom at its site's listed position, with a row for each direction of the field. An element's sites are numbered in the structure's order.", "The listed frequencies are harmonic, at Γ and transverse, with each degenerate set given once. Stability away from Γ wasn't calculated.", "The remaining notes are on the crystal's structure and ground state.", "A real form can lie above another if it is made at high pressure or temperature. DFT can also misrank two forms, as r²SCAN puts rutile above anatase, and hcp Co above bcc.", "In our tests on oxides of divalent Mn or Ni, the gap in r²SCAN with a U was mostly too narrow, by up to 1.8 eV.", "r²SCAN+U can choose the wrong magnetic order, or give one to a crystal that really has none."], "caution": "Some of these results are doubtful; see the notes after them.", "structure": {"cell": {"a": 3.81, "b": 4.796, "c": 6.105, "beta": 106.09}, "sites": [["Mn", "2e", 0, 0.1864, 0.25], ["C", "2f", 0.5, 0.6859, 0.25], ["O", "2f", 0.5, 0.4174, 0.25], ["O", "4g", 0.2365, 0.1789, 0.6158]], "relaxed_in": "r²SCAN+U (U = 1.7 eV on Mn)", "starting_structure": "a calculated one from the Materials Project"}, "values": {"static_permittivity": 8.69, "electronic_permittivity": 2.99, "ionic_permittivity": 5.7, "refractive_index": 1.73, "principal_refractive_indices": [1.591, 1.783, 1.806], "birefringence": 0.215, "reflectance_below_the_gap": 0.071, "electronic_polarisability_Å3_per_formula_unit": 5.1, "static_permittivity_tensor": [[9.49, 0, 0.42], [0, 9.15, 0], [0.42, 0, 7.42]], "electronic_permittivity_tensor": [[2.88, 0, 0.36], [0, 3.18, 0], [0.36, 0, 2.91]], "born_charges_e": [{"site": "Mn", "mean": 2.51, "tensor": [[2.49, 0, 0.07], [0, 2.49, 0], [0.04, 0, 2.54]]}, {"site": "C", "mean": 2.37, "tensor": [[1.85, 0, 1.55], [0, 3.36, 0], [1.62, 0, 1.89]]}, {"site": "O1", "mean": -1.6, "tensor": [[-1.31, 0, -0.15], [0, -2.63, 0], [-0.15, 0, -0.85]]}, {"site": "O2", "mean": -1.64, "tensor": [[-1.52, -0.65, -0.74], [-0.57, -1.61, -0.31], [-0.75, -0.43, -1.79]]}], "infrared_active_frequencies_cm-1": [120, 202, 212, 272, 312, 354, 693, 718, 842, 1097, 1405, 1457], "permittivity_that_each_adds": [1.38, 0.93, 1.65, 0.66, 0.44, 0.11, 0.0, 0.01, 0.03, 0.0, 0.27, 0.22], "other_optical_frequencies_cm-1": [96, 123, 139, 181, 208, 223, 295, 306, 333, 713, 716, 850, 1113, 1430, 1457], "highest_polar_longitudinal_frequency_cm-1": 1609}, "measured": ["Measured on MnCO3 (R-3c): highest zone-centre phonon 1414 cm⁻¹ (single crystal, Raman).", "Measured on MnCO3 (calcite type, R-3c): refractive index 1.738 (geometric mean of ordinary (twice) and extraordinary indices).", "Measured on MnCO3 (rhodochrosite, R-3c): size of the birefringence 0.22 (at 589 nm).", "Measured on MnCO3 (rhodochrosite, R-3c): size of the birefringence 0.219 (at 589 nm, uniaxial negative).", "Measured on MnCO3 (rhodochrosite, R-3c): static permittivity 6.8.", "Measured on MnCO3 (rhodochrosite, R-3c): static permittivity 6.77 (natural mineral)."], "ground_state": {"method": "r²SCAN+U", "program": "dft", "energy_above_hull_meV_per_atom": 35, "magnetic_order": "antiferromagnetic"}, "notes_on_the_results": {"notes": ["Those differ slightly, which adds to the error of any difference between the runs, and can by itself fail a check.", "Of the 5.70 that the ions add to the mean permittivity, 1.65 comes from the vibration at 212 cm⁻¹ (kinetic energy 48% Mn and 47% O), 1.38 from that at 120 cm⁻¹ (72% O and 24% Mn) and 0.93 from that at 202 cm⁻¹ (70% O and 27% Mn). The polar vibrations' mean frequency, weighted by what each adds and taken over inverse squares, is 183 cm⁻¹.", "The lowest optical vibration's kinetic energy is 66% Mn and 34% O, and the highest one's 74% C and 26% O.", "The structure's symmetry forbids piezoelectricity.", "For comparison, the crystal was relaxed again and calculated wholly in PBEsol, with a U of 3.9 eV on Mn. Its volume there is 0.1% larger. Its gap on the k-mesh is then 3.99 eV. That gives a mean electronic permittivity of 3.28 and a static one of 9.43, with the lowest vibration at 94 cm⁻¹. That relaxation, and any run in PBEsol with phonons or Berry phases, count in this record's times, but not in its values.", "The remaining notes are on the crystal's structure and ground state.", "The crystal's relaxation began in space group P-1 with 10 atoms in the primitive cell, and ended within 0.03 Å of the higher symmetry of space group P2/c.", "The crystal lies 35 meV per atom above another structure of this formula, a measured one (COD 2101387) in space group R-3c."]}, "run_times": {"this_property": ["r²SCAN+U finite-difference Γ-point phonons with their ground state (20 atoms, 48 k-points, spin-polarised): 16 min on 16 vCPUs (AMD EPYC).", "r²SCAN+U single point with Berry-phase polarisation (20 atoms, 60 k-points, spin-polarised): 40 s on 16 vCPUs (AMD EPYC).", "r²SCAN+U single point with Berry-phase polarisation, 30 runs (20 atoms, 60 k-points, spin-polarised): 9 to 19 s each on 16 vCPUs (AMD EPYC), summing to 6.7 min.", "HSE06 single point (20 atoms, 18 k-points, spin-polarised): 19 s on 16 vCPUs (AMD EPYC).", "HSE06 DFPT permittivity and Born charges with their ground state (20 atoms, 18 k-points, spin-polarised): 8.0 min on 16 vCPUs (AMD EPYC).", "PBEsol+U single point (20 atoms, 48 k-points, spin-polarised): 13 s on 4 vCPUs (AMD EPYC).", "PBEsol+U single point (20 atoms, 200 k-points, spin-polarised): 13 s on 16 vCPUs (AMD EPYC).", "PBEsol+U relaxation (20 atoms, 48 k-points, spin-polarised, 8 steps): 14 s on 16 vCPUs (AMD EPYC).", "PBEsol+U single point with band energies, 3 runs (20 atoms, 200 k-points, spin-polarised): from 11 s (bands at 40 k-points) to 20 s (bands at 100 k-points) on 16 vCPUs (AMD EPYC), summing to 44 s.", "PBEsol+U DFPT Γ-point phonons, permittivity and Born charges with their ground state (20 atoms, 48 k-points, further k-points of its own for the field's response, spin-polarised): 46 s on 16 vCPUs (AMD EPYC).", "Together these used 9.1 vCPU-hours."]}}